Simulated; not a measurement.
{"formula": "Y6Ni2In", "space_group": "Immm", "property": "electric field gradients and quadrupole couplings", "method": {"name": "r²SCAN", "program": "our DFT code", "known_error": "In our tests on 74 crystals, 83 quadrupole couplings of various elements lay typically 10% from the measured ones, and within 25% four times in five, though small ones can be far off."}, "notes": ["The gradients are for atoms at rest. Vzz is the tensor's principal value of largest size. A coupling is the size of eQVzz/h, for the isotope's tabulated quadrupole moment Q (Stone, IAEA, INDC(NDS)-0833, 2021). A site's number counts its element's sites in the structure's order.", "Spin–orbit coupling is left out, which can move the gradients at and beside In. In our tests it moved some heavy elements' by next to nothing, and Bi's in Bi₂Se₃ by over half."], "caution": "Some of these results are doubtful; see the notes after them.", "values": {"sites": {"Y1": {"Vzz_1e21_V_per_m2": 4.14, "asymmetry": 0.79}, "Y2": {"Vzz_1e21_V_per_m2": -1.53, "asymmetry": 0.08}, "Y3": {"Vzz_1e21_V_per_m2": -7.98, "asymmetry": 0.19}, "Ni1": {"Vzz_1e21_V_per_m2": 8.02, "asymmetry": 0.61, "isotope": "61Ni", "quadrupole_coupling_size_MHz": 31.4, "highest_NQR_line_MHz": 16.7}, "Ni2": {"Vzz_1e21_V_per_m2": -5.67, "asymmetry": 0.82, "isotope": "61Ni", "quadrupole_coupling_size_MHz": 22.2, "highest_NQR_line_MHz": 12.3}, "In1": {"Vzz_1e21_V_per_m2": 3.34, "asymmetry": 0.08, "Vzz_axis": "along b", "isotope": "115In", "quadrupole_coupling_size_MHz": 62.3, "highest_NQR_line_MHz": 10.4}, "In2": {"Vzz_1e21_V_per_m2": 4.86, "asymmetry": 0.26, "Vzz_axis": "along b", "isotope": "115In", "quadrupole_coupling_size_MHz": 90.8, "highest_NQR_line_MHz": 15.1}}}, "structure": {"cell": {"a": 9.42, "b": 9.781, "c": 10.057}, "sites": [["Y", "8l", 0, 0.2951, 0.2306], ["Y", "8m", 0.1935, 0, 0.1742], ["Y", "8n", 0.2922, 0.318, 0], ["Ni", "4g", 0, 0.1439, 0], ["Ni", "4i", 0, 0, 0.378], ["In", "2b", 0, 0.5, 0.5], ["In", "2d", 0.5, 0, 0.5]], "relaxed_in": "r²SCAN", "starting_structure": "a calculated one from the Alexandria database"}, "ground_state": {"method": "r²SCAN", "program": "our DFT code", "energy_above_hull_meV_per_atom": 7, "magnetic_order": "none"}, "notes_on_the_results": {"notes": ["By Löwdin's projections, In1's p orbital along the axis of Vzz holds 0.97 electrons, and the two across it 0.97 each on average; In2's p orbital along the axis of Vzz holds 0.86 electrons, and the two across it 0.94 each on average. These counts move charge from anions to cations, so they compare only between sites with like neighbours, and to about 0.03 electron. In our tests an imbalance of under 0.2 electron followed the gradient poorly.", "The gradient at Ni1 and Ni2 is less sure than the known error says. In our repeats of gradients over 0.3 × 10²¹ V/m² that passed our other checks, our DFT code's and VASP's sizes differed by over a quarter at 17 of 48 sites of Ni and 12 of 44 of Ir, against 4% of all others.", "At Y1, Y2, Y3, Ni1 and Ni2, a coarser mesh of k-points may change the gradient by up to a quarter, or by 0.04 × 10²¹ V/m² where it is small.", "Where the asymmetry is near 1, Vzz's sign and axis say little."]}, "run_times": {"this_property": ["Our DFT code, r²SCAN single point with electric field gradients, 2 runs (18 atoms): 17 s (192 k-points) and 57 s (500 k-points) on 16 vCPUs (AMD EPYC).", "Our DFT code, r²SCAN single point (18 atoms, 192 k-points): 27 s on 16 vCPUs (AMD EPYC).", "Together these used 27 vCPU-minutes."]}}